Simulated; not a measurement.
{"formula": "CaEu(OH)2Br2", "space_group": "P3m1", "property": "band gap", "method": {"name": "HSE06, without phonons or spin–orbit coupling", "program": "our DFT code", "known_error": "In our tests on three rock-salt chalcogenides of divalent europium, HSE06's gap was 1 to 1.5 eV narrower than the measured one, and we have no test on its other compounds."}, "notes": ["The least direct gap is taken within one spin.", "With divalent europium this gap depends on the code: VASP's is usually about 0.3 eV narrower than our DFT code's.", "HSE06 with spin–orbit coupling isn't set up here for magnets.", "The remaining notes are on the crystal's structure and ground state.", "r²SCAN can make the volume of a compound of divalent Eu 5% too small.", "r²SCAN puts europium's filled 4f states too high, so the real gap may be much wider than r²SCAN's.", "r²SCAN can choose the wrong magnetic order, or give one to a crystal that really has none."], "caution": "The crystal's structure or ground state is in some doubt; see the notes after the results.", "values": {"band_gap_eV": 2.64, "gap_type": "indirect", "valence_top_at": "H", "conduction_bottom_at": "Γ", "least_direct_gap_eV": 2.81, "least_direct_gap_at": "Γ", "band_gap_with_spin_orbit_eV": null}, "structure": {"cell": {"a": 4.036, "c": 10.443}, "sites": [["Ca", "1a", 0, 0, 0], ["Eu", "1b", "1/3", "2/3", 0.5005], ["O", "1c", "2/3", "1/3", 0.0541], ["O", "1c", "2/3", "1/3", 0.5673], ["H", "1c", "2/3", "1/3", 0.1468], ["H", "1c", "2/3", "1/3", 0.66], ["Br", "1a", 0, 0, 0.3006], ["Br", "1b", "1/3", "2/3", 0.8127]], "relaxed_in": "r²SCAN", "starting_structure": "a calculated one from the Open Quantum Materials Database"}, "ground_state": {"method": "r²SCAN", "program": "our DFT code", "energy_above_hull_meV_per_atom": 3, "band_gap_eV": 0.9, "magnetic_order": "ferromagnetic", "kind_of_order_is_decided_in_this_method": false}, "notes_on_the_results": {"notes": ["Both edges belong to the majority spin.", "The remaining notes are on the crystal's structure and ground state.", "The magnetic order is undecided, since the lowest states are too close to rank with confidence.", "The gap depends on the order: in r²SCAN and on the same k-points, another state, with opposed spins and no net moment, has a gap that is 0.06 eV wider."]}, "run_times": {"this_property": ["Our DFT code, HSE06 single point with band energies (8 atoms, 50 k-points, bands at 4 k-points, spin-polarised): 52 s on 16 vCPUs (Intel Xeon)."]}}